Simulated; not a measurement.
{"formula": "AgNbO3", "space_group": "Pbcm", "property": "relaxed structure and ground state", "method": {"name": "BEEF-vdW", "program": "VASP 6.6.1", "in_general": "The crystal is relaxed with density functional theory in VASP, a plane-wave PAW code, using BEEF-vdW, a nonlocal van der Waals functional that was trained on molecules, solids and surfaces, with spin. DFT starts from a learned potential's guess (PET-MAD or PET-OMat) where that lies near the starting structure, and from the starting structure too where the guess goes far. A few collinear magnetic orders are tried wherever a moment survives, and the relaxation keeps the starting symmetry unless such an order lowers it. All this is at 0 K, for perfectly ordered crystals, without zero-point energy, spin–orbit coupling or a Hubbard U. VASP gives the energies, forces and stresses, and our own optimiser moves the atoms and the cell, with the stress corrected for the finite cutoff."}, "values": {"volume_Å3_per_atom": 12.88, "density_g_per_cm3": 6.41, "formation_energy_eV_per_atom": -1.881, "band_gap_eV": 2.19, "least_direct_gap_eV": 2.23, "magnetic_order": "none"}, "structure": {"cell": {"a": 5.696, "b": 5.763, "c": 15.692}, "sites": [["Ag", "4c", 0.2396, 0.25, 0], ["Ag", "4d", 0.2368, 0.2154, 0.25], ["Nb", "8e", 0.2577, 0.7097, 0.125], ["O", "4c", 0.8027, 0.25, 0], ["O", "4d", 0.2973, 0.7698, 0.25], ["O", "8e", 0.0425, 0.0317, 0.6383], ["O", "8e", 0.4664, 0.0382, 0.1117]], "relaxed_in": "BEEF-vdW", "starting_structure": "a measured one from the Crystallography Open Database", "before_relaxation": {"space_group": "Pbcm", "cell": {"a": 5.546, "b": 5.603, "c": 15.636}, "sites": [["Ag", "4c", 0.2445, 0.25, 0], ["Ag", "4d", 0.2423, 0.2274, 0.25], ["Nb", "8e", 0.2548, 0.7234, 0.125], ["O", "4c", 0.8043, 0.25, 0], ["O", "4d", 0.3022, 0.7664, 0.25], ["O", "8e", 0.0334, 0.0273, 0.6387], ["O", "8e", 0.4662, 0.0364, 0.1113]]}}, "measured": ["Measured at 292 K: a = 5.546 Å, b = 5.603 Å and c = 15.636 Å (Fábry et al., Acta Crystallographica C, 2000; COD 1100916). The relaxed volume is 6.0% larger. In the measured cell, the relaxed fractional coordinates put every atom within 0.08 Å of its measured place."], "notes_on_the_results": {"notes": ["Relaxed AgNbO₃: space group Pbcm, 40 atoms in the primitive cell, 12.88 Å³ per atom, 6.41 g/cm³", "Neighbours: Ag1 has 9 O at 2.49 to 2.94 Å [3 more O at 3.15 to 3.21 Å]. Ag2 has 8 O at 2.53 to 2.76 Å [1 more O at 3.06 Å]. Nb has 6 O at 1.87 to 2.28 Å [NbO₆ octahedron, uneven bonds, angles 82 to 100°]. O1 has 2 Nb at 2.01 Å (160° apart) and 3 Ag (1 at 2.49 and 2 at 2.89 Å). O2 has 2 Nb at 2.00 Å (156° apart) and 2 Ag at 2.59 and 2.67 Å. O3 and O4 have 2 Nb (1 at 1.87 and 1 at 2.25 to 2.28 Å) and 3 Ag at 2.50 to 2.94 Å. The shortest Ag–Nb distance is 3.30 Å, Nb–Nb 3.92 Å and Ag–Ag 3.93 Å.", "Formation energy: −1.881 eV per atom, from fcc Ag (space group Fm-3m), bcc Nb (space group Im-3m) and O₂ molecules.", "Magnetism: no moments survive from a start with parallel spins.", "Band gap (BEEF-vdW): 2.19 eV, indirect, from a point near k = (0.39, 0.13, 0) to a point near k = (0.48, 0.47, 0). The least direct gap is 2.23 eV, at a point near k = (0.48, 0.46, 0). Here k is in the reciprocal axes of the conventional cell."]}, "run_times": {"this_calculation": ["The learned potential PET-MAD, first guess at the structure, which DFT may not use (40 atoms): 9 s on 4 vCPUs (AMD EPYC).", "VASP, BEEF-vdW single point, 2 runs (40 atoms): 7.8 min (36 k-points) and 13 min (12 k-points, spin-polarised, light settings) on 32 vCPUs (AMD EPYC).", "The learned potential PET-OMat, finite-difference Hessian to precondition DFT's relaxation (40 atoms): 17 s on 4 vCPUs (AMD EPYC).", "VASP, BEEF-vdW relaxation (40 atoms, 12 k-points, 6 steps): 17 min on 32 vCPUs (AMD EPYC).", "VASP, BEEF-vdW single point with band energies (40 atoms, 18 k-points, bands at 149 k-points): 45 min on 32 vCPUs (AMD EPYC).", "Together these used 44 vCPU-hours."]}}